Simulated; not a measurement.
{"formula": "Gd5Sn3", "space_group": "P6_3/mcm", "property": "magnetic ground state among collinear orders", "method": {"name": "r²SCAN", "program": "dft", "known_error": "On compounds whose moments are Gd's in our tests, it told rightly whether a magnet has a net moment or is an antiferromagnet in 74 of 88, and gave a net moment to 14 of the 68 antiferromagnets. Its competing phases and elements may have used any of our builds. Put on one zero, their energies agreed within 0.13 meV per atom in nine of ten, but about one magnetic run in fifty ended in another state."}, "notes": ["The moments are spins alone, and a site's is that within a sphere whose radius is about 0.4 of its atom's shortest bond.", "A label such as Gd1 counts that element's sites, in the structure's order.", "The values with spin–orbit coupling rest on a further run, with no atom moved and the spins started along c. All the others leave it out.", "The polarisation is averaged over about 0.1 eV.", "r²SCAN can choose the wrong magnetic order in a metal."], "caution": "Some of these results are doubtful; see the notes after them.", "structure": {"cell": {"a": 9.147, "c": 6.561}, "sites": [["Gd", "4d", "1/3", "2/3", 0], ["Gd", "6g", 0.2599, 0, 0.25], ["Sn", "6g", 0.616, 0, 0.25]], "relaxed_in": "r²SCAN", "starting_structure": "a calculated one from the Open Quantum Materials Database"}, "values": {"magnetic_order": "ferromagnetic", "kind_of_order_is_decided_in_this_method": true, "net_moment_μB_per_formula_unit": 38.07, "magnetisation_T": 1.87, "site_moments_μB": {"Gd1": 7.39, "Gd2": 7.26, "Sn": -0.16}, "spin_polarisation_at_fermi_level_percent": 82, "with_spin_orbit": {"sizes_of_spin_moments_μB": {"Gd": {"from": 7.24, "to": 7.36}, "Sn": 0.16}, "net_spin_moment_μB_per_formula_unit": 37.97}, "without_it_on_the_same_k_points": {"sizes_of_spin_moments_μB": {"Gd": {"from": 7.27, "to": 7.38}, "Sn": 0.16}, "net_spin_moment_μB_per_formula_unit": 38.09}, "list_of_orders": [{"order": "parallel spins", "energy_meV_per_magnetic_atom": 0}, {"order": "spins opposed in all of the Gd1–Gd1 pairs at 3.28 Å, half of the Gd1–Gd2 pairs at 3.81 Å and none of the Gd2–Gd2 pairs at 4.05 Å", "energy_meV_per_magnetic_atom": 59}, {"order": "spins opposed in none of the Gd1–Gd1 pairs at 3.28 Å, 2/3 of the Gd1–Gd2 pairs at 3.81 Å and 2/3 of the Gd2–Gd2 pairs at 4.05 Å", "energy_meV_per_magnetic_atom": 79}]}, "ground_state": {"method": "r²SCAN", "program": "dft", "energy_above_hull_meV_per_atom": 20}, "notes_on_the_results": {"notes": ["By their coarse meshes of k-points, the list's energies can be several meV off.", "The crystal lies 20 meV per atom above another structure of this formula, one built by analogy with a form of Ce₅Sn₃, in space group I4/mcm.", "This is the lowest state found from ten collinear starts. The list's distances and energies, per Gd, are from rougher runs with fewer k-points, on the structure relaxed from parallel spins. With the two compared states relaxed and with the full k-points, the best other state lies 57 meV per Gd higher. The list leaves out further states, from +83 up."]}}